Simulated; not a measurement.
{"formula": "Na3Cd2OsO6", "space_group": "C2/m", "property": "a calculation that gave no result", "of": {"calculation": "magnetocrystalline anisotropy", "settings": {"functional": "r2SCAN", "self-consistent": false}}, "method": {"name": "magnetocrystalline anisotropy, for the crystal as relaxed in r²SCAN", "program": "dft"}, "notes": ["The remaining notes are on the crystal's structure and ground state.", "With spin–orbit coupling a gap in r²SCAN is usually too narrow, so it needn't be nearer the real one than the gap without.", "The magnetic orders were compared without spin–orbit coupling, which is strong on Os, and can change which is lowest.", "r²SCAN can choose the wrong magnetic order, or give one to a crystal that really has none."], "caution": "The crystal's structure or ground state is in some doubt; see the notes after the results.", "structure": {"cell": {"a": 5.689, "b": 9.801, "c": 5.674, "beta": 110.15}, "sites": [["Na", "2a", 0, 0, 0], ["Na", "4g", 0, 0.3332, 0], ["Cd", "4h", 0, 0.1669, 0.5], ["Os", "2d", 0, 0.5, 0.5], ["O", "4i", 0.2816, 0, 0.7071], ["O", "8j", 0.2161, 0.3551, 0.7157]], "relaxed_in": "r²SCAN", "starting_structure": "a calculated one, made by putting other elements into a structure from the Materials Project or the Crystallography Open Database and relaxing it with the learned potential PET-OMat"}, "ground_state": {"method": "r²SCAN", "program": "dft", "energy_above_hull_meV_per_atom": 0, "magnetic_order": "antiferromagnetic"}, "notes_on_the_results": {"notes": ["The anisotropy is not settled, since second variation couldn't be solved, and self-consistent runs alone aren't made for an order of so low a symmetry. The finest k-mesh has 32 points, with a smearing of 0.05 eV.", "The remaining notes are on the crystal's structure and ground state.", "A non-collinear magnetic order, of which none was calculated, is likely to be lower.", "Without a U, the gap in r²SCAN of a compound with moments on an open d shell can be several times too narrow."]}, "run_times": {"this_calculation": ["r²SCAN single point with force-theorem magnetic anisotropy, stopped by an error (24 atoms, 32 k-points, spin-polarised): 48 s on 16 vCPUs (Intel Xeon).", "r²SCAN single point (24 atoms, 32 k-points, spin-polarised): 30 s on 16 vCPUs (Intel Xeon).", "pymatgen, Ewald sums of magnetic dipoles: 1 s on 4 vCPUs (AMD EPYC).", "Together these used 21 vCPU-minutes."]}}